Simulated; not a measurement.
{"formula": "YScGe", "space_group": "P-62m", "property": "electric field gradients and quadrupole couplings", "method": {"name": "r²SCAN", "program": "dft", "known_error": "In our tests on 74 crystals, none a known magnet or with a U, 83 quadrupole couplings lay typically 10% from the measured ones, but small ones can be far off, and in four salts with nearly degenerate d orbitals Fe's Mössbauer splittings were mostly 1.6 to 3 times too large."}, "notes": ["The gradients are for atoms at rest. Vzz is the tensor's principal value of largest size. A coupling is the size of eQVzz/h, for the isotope's tabulated quadrupole moment Q (Stone, IAEA, INDC(NDS)-0833, 2021). A site's number counts its element's sites in the structure's order.", "The gradients are those of the magnetic state, whose order, uneven filling of the orbitals or slight distortion can give a site a gradient or an asymmetry that the structure's symmetry forbids. Where it makes a site's atoms differ, the largest is given. An NQR line leaves out the hyperfine field of that order, which would split it.", "The remaining notes are on the crystal's structure and ground state.", "r²SCAN can give a metal moments that are too large, or that the real one lacks, and can choose the wrong order."], "caution": "Some of these results are doubtful; see the notes after them.", "values": {"sites": {"Y": {"Vzz_1e21_V_per_m2": 1.51, "asymmetry": 0.14}, "Sc": {"Vzz_1e21_V_per_m2": 1.46, "asymmetry": 0.95, "Vzz_axis": "along c", "isotope": "45Sc", "quadrupole_coupling_size_MHz": 7.76, "highest_NQR_line_MHz": 1.5}, "Ge1": {"Vzz_1e21_V_per_m2": -5.61, "asymmetry": 0.0, "isotope": "73Ge", "quadrupole_coupling_size_MHz": 26.6, "highest_NQR_line_MHz": 4.43}, "Ge2": {"Vzz_1e21_V_per_m2": 0.97, "asymmetry": 0.0, "isotope": "73Ge", "quadrupole_coupling_size_MHz": 4.62, "highest_NQR_line_MHz": 0.77}}}, "structure": {"cell": {"a": 7.568, "c": 4.19}, "sites": [["Y", "3f", 0.4116, 0, 0], ["Sc", "3g", 0.7528, 0, 0.5], ["Ge", "1a", 0, 0, 0], ["Ge", "2d", "1/3", "2/3", 0.5]], "relaxed_in": "r²SCAN", "starting_structure": "a calculated one from the Alexandria database"}, "ground_state": {"method": "r²SCAN", "program": "dft", "energy_above_hull_meV_per_atom": 0, "magnetic_order": "ferromagnetic"}, "notes_on_the_results": {"notes": ["At Y, Ge1 and Ge2, a coarser mesh of k-points may change the gradient by up to a quarter, or by 0.04 × 10²¹ V/m² where it is small.", "Where the asymmetry is near 1, Vzz's sign and axis say little."]}, "run_times": {"this_property": ["r²SCAN single point with electric field gradients, 2 runs (9 atoms, spin-polarised): 57 s (1,215 k-points) and 89 s (2,420 k-points) on 16 vCPUs (AMD EPYC)."]}}